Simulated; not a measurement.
{"formula": "CsCoRhCl6", "space_group": "C2", "property": "Bader charges", "method": {"name": "r²SCAN+U+rVV10 (U = 2.3 eV on Co), with Bader's analysis of the density", "program": "our DFT code", "known_error": "In our tests on over 100 crystals, our DFT code's and VASP's mean charges of an element differed by 0.01 e in the median, and by about 0.3 e at most, in perchlorates, where our DFT code's match a calculation with all the electrons."}, "notes": ["A Bader charge is not an oxidation state: in a salt it's usually smaller, and in an alloy it also counts how the atoms share the space.", "Our own script averages the atoms' charges, and gives any maximum of the density on a bond between two like atoms of a non-metal or metalloid to those atoms.", "The remaining notes are on the crystal's structure and ground state.", "The crystal's structure is within 0.1 Å of space group P312.", "In our tests on five chlorides and bromides, the gap in r²SCAN with a U was up to 1.5 eV too narrow.", "r²SCAN+U+rVV10 can choose the wrong magnetic order, or give one to a crystal that really has none.", "With a U, an order of the d orbitals can distort a crystal far more than it really does."], "caution": "The crystal's structure or ground state is in some doubt; see the notes after the results.", "structure": {"cell": {"a": 6.151, "b": 10.719, "c": 7.854, "beta": 90.02}, "sites": [["Cs", "2a", 0, 0, 0], ["Co", "2b", 0, 0.3327, 0.5], ["Rh", "2b", 0, 0.6658, 0.5], ["Cl", "4c", 0.1357, 0.5053, 0.3271], ["Cl", "4c", 0.1698, 0.8163, 0.3279], ["Cl", "4c", 0.1872, 0.1761, 0.3294]], "relaxed_in": "r²SCAN+U+rVV10 (U = 2.3 eV on Co)", "starting_structure": "a calculated one from the Alexandria database"}, "values": {"mean_charges_e": {"Cs": 0.9, "Co": 1.27, "Rh": 1.03, "Cl": -0.53}, "mean_basin_volumes_Å3": {"Cs": 38.4, "Co": 10.5, "Rh": 13.2, "Cl": 28.3}}, "ground_state": {"method": "r²SCAN+U+rVV10", "program": "our DFT code", "energy_above_hull_meV_per_atom": 45, "magnetic_order": "ferromagnetic", "kind_of_order_is_decided_in_this_method": false}, "notes_on_the_results": {"notes": ["The basins leave out 10% of the cell, where the density is under 0.001 electrons per bohr³.", "The remaining notes are on the crystal's structure and ground state.", "The crystal's relaxation began in space group P312 with 9 atoms in the primitive cell, and didn't keep that symmetry.", "The magnetic order is undecided, since the lowest states are too close to rank with confidence."]}, "run_times": {"this_property": ["Our DFT code, r²SCAN+U+rVV10 single point with Bader charges (9 atoms, 180 k-points, spin-polarised): 61 s on 16 vCPUs (Intel Xeon)."]}}